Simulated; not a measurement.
{"formula": "BaNiO2", "space_group": "Cmcm", "property": "point defect", "of": {"defect": "F on O's site"}, "method": {"name": "HSE06 supercell at one k-point, with the atoms held where r²SCAN left them after a search in PBEsol, and corrected for its size", "program": "VASP 6.6.1, with our DFT code for the band gap and the permittivities, and pydefect 0.10.1 for the correction", "known_error": "Twenty donors' levels were 0.13 eV from measured ones on average, but the eight deeper than 0.1 eV were 0.3 off and the worst 1.2."}, "notes": ["Charges from +1 to −1 were calculated, in a supercell of 48 atoms whose images lie 9.5 Å apart. There, at one mean-value k-point, away from Γ, VASP relaxed nine defect structures with PBEsol, and then, with r²SCAN, the best at each charge that the defect held. A relaxation stops, often at its first step in the second functional, once it is predicted to gain under 4 meV more in the first or 8 meV in the second, and that gain is counted. One that runs out of steps may have up to 50 meV left. The size correction (after Kumagai and Oba) uses a static permittivity of 11 to 74 by axis.", "Only the nearest neighbours are listed, so longer bonds may be left out. The host's Ni may turn high-spin beside a defect, which wasn't sought, so lower states may have been missed.", "In such a compound of Ni, HSE06's gap may be too wide as well as too narrow, and the levels' depths err with it."], "caution": "Some of these results are doubtful; see the notes after them.", "values": {"host_band_gap_eV": 2.68, "stable_charges": [1, 0, -1], "transition_levels": [{"charges": "+1/0", "above_valence_band_eV": 1.28, "below_conduction_band_eV": 1.4}, {"charges": "0/-1", "above_valence_band_eV": 1.86, "below_conduction_band_eV": 0.82}]}, "structure": {"cell": {"a": 5.707, "b": 9.254, "c": 4.75}, "sites": [["Ba", "4c", 0, 0.3449, 0.25], ["Ni", "4a", 0, 0, 0], ["O", "8g", 0.2192, 0.0795, 0.25]], "relaxed_in": "r²SCAN", "starting_structure": "a calculated one from the Materials Project"}, "ground_state": {"method": "r²SCAN", "program": "our DFT code", "energy_above_hull_meV_per_atom": 0, "magnetic_order": "none"}, "notes_on_the_results": {"notes": ["VASP then ran HSE06 on three of the defect's structures and on the perfect cell, with the atoms held. Those are the states that were stable in r²SCAN or might become so, and the hybrid hasn't tested any other charge. The valence-band top is the perfect cell's highest level, moved by r²SCAN's step from its k-point to the true top, and the gap of 2.7 eV is HSE06's by our DFT code.", "As the Fermi level rises through the gap, the defect's charge goes from +1 to 0, then −1. (+1/0) lies 1.28 eV above the valence-band top and 1.40 eV below the conduction-band bottom. (0/−1) lies 1.86 eV above the valence-band top and 0.82 eV below the conduction-band bottom.", "Counting from the valence-band top, the study from r²SCAN's energies, in the same gap, has (+1/0) at 1.33 eV; (0/−1) at 1.46 eV.", "At a charge of +1, it has 2 Ni at 2.04 Å and 4 Ba at 2.77 to 2.99 Å, where O had 2 Ni at 1.88 Å and 4 Ba at 2.70 to 2.95 Å. At a charge of 0, with one unpaired electron and 75% of the atoms' spin on two Ni, it has 4 Ba at 2.57 to 3.05 Å, 1 O at 2.66 Å and 2 Ni at 3.05 Å, where O had 2 Ni at 1.88 Å and 2 Ba at 2.70 to 2.76 Å, and lies 1.2 Å off the site. At a charge of −1, it has 4 Ba at 2.57 to 3.09 Å and 1 O at 2.63 Å, where O had 2 Ni at 1.88 Å and 2 Ba at 2.70 to 2.76 Å (of which 2 Ni are now 3.16 Å away), and lies 1.3 Å off the site.", "At a charge of 0, HSE06 leaves a force of 1.5 eV/Å, net of any in the perfect cell, on an atom, so that state might gain up to some tenths of an eV by relaxing.", "The remaining notes are on the crystal's structure and ground state.", "At its size, the gap in r²SCAN is typically 20 to 40% too narrow, by our tests, and can be under half the real one."]}, "run_times": {"this_property": ["Our DFT code, r²SCAN single point (8 atoms, 72 k-points): 6 s on 4 vCPUs (AMD EPYC).", "Our DFT code, HSE06 single point with band energies (8 atoms, 126 k-points, bands at 5 k-points): 72 s on 16 vCPUs (AMD EPYC).", "Our DFT code, r²SCAN single point with band energies (8 atoms, 180 k-points, bands at 4 k-points): 7 s on 4 vCPUs (AMD EPYC).", "Our DFT code, r²SCAN DFPT Γ-point phonons, permittivity and Born charges with their ground state (8 atoms, 216 k-points, further k-points of its own for the field's response): 41 s on 16 vCPUs (AMD EPYC).", "Our DFT code, r²SCAN DFPT Γ-point phonons with their ground state (8 atoms, 756 k-points): 35 s on 16 vCPUs (AMD EPYC).", "pydefect, finite-size charge corrections, 10 runs: 2 to 4 s each on 4 vCPUs (AMD EPYC), summing to 27 s.", "Its runs, timed or not, include those on the perfect crystal, and the semilocal search for the defect's structures."]}}